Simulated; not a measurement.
{"formula": "BaMg2P2", "space_group": "I4/mmm", "property": "band gap under pressure", "method": {"name": "r²SCAN, from cells of slightly less and more volume with the shape and atoms relaxed, at 0 K", "program": "dft", "known_error": "In our tests of r²SCAN on nine mostly stiff crystals without moments, the gap's dE/d ln V was on average 1.0 eV from the measured one and its dE/dP 7 meV per GPa, though a soft crystal's error per GPa can be many times that."}, "values": {"gap_slope_with_pressure_meV_per_GPa": -37.6, "gap_slope_with_log_volume_eV": 1.8, "least_direct_gap_slope_with_log_volume_eV": 1.96, "hydrostatic_bulk_modulus_GPa": 47.8}, "structure": {"cell": {"a": 4.238, "c": 13.441}, "sites": [["Ba", "2a", 0, 0, 0], ["Mg", "4d", 0, 0.5, 0.25], ["P", "4e", 0, 0, 0.3596]], "relaxed_in": "r²SCAN", "starting_structure": "a calculated one from the Alexandria database"}, "ground_state": {"method": "r²SCAN", "program": "dft", "energy_above_hull_meV_per_atom": 31, "band_gap_eV": 1.06, "magnetic_order": "none"}, "notes_on_the_results": {"notes": ["With 2% less and more volume (steps of 0.02 in ln V), and the shape and atoms relaxed, the pressure changes by +1.00 and −0.92 GPa, which is a bulk modulus of 47.8 GPa. Each 1% of volume changes a by 0.30% and c by 0.41%.", "The r²SCAN gap changes by −37 meV when squeezed and by +35 meV when stretched, so dE/d ln V is 1.80 eV and dE/dP is −37.6 meV per GPa.", "The least direct gap changes by −42 meV when squeezed and by +36 meV when stretched, so its dE/d ln V is 1.96 eV and its dE/dP is −41.1 meV per GPa.", "The remaining notes are on the crystal's structure and ground state.", "The crystal lies 31 meV per atom above another structure of this formula, one from the Materials Project in space group P-3m1.", "At its size, the gap in r²SCAN is typically 20 to 40% too narrow, by our tests, and can be under half the real one."]}, "run_times": {"this_property": ["r²SCAN relaxation in a fixed cell, 5 runs (5 atoms, 400 k-points): from 9 s (1 step) to 15 s (2 steps) on 4 vCPUs (AMD EPYC), summing to 60 s.", "r²SCAN single point with band energies, 3 runs (5 atoms, 72 k-points, bands at 41 k-points): 6 to 7 s each on 4 vCPUs (AMD EPYC), summing to 19 s.", "Together these used 5.3 vCPU-minutes."]}}